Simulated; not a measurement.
{"formula": "LaNi", "space_group": "Cmcm", "property": "Bader charges", "method": {"name": "r²SCAN, with Bader's analysis of the density", "program": "our DFT code", "known_error": "In our tests on over 100 crystals, our DFT code's and VASP's mean charges of an element differed by 0.01 e in the median, and by about 0.3 e at most, in perchlorates, where our DFT code's match a calculation with all the electrons."}, "notes": ["A Bader charge is not an oxidation state: in a salt it's usually smaller, and in an alloy it also counts how the atoms share the space.", "Our own script averages the atoms' charges, and gives any maximum of the density on a bond between two like atoms of a non-metal or metalloid to those atoms.", "Electrons between the atoms, as in an electride, count as an atom's unless the density has a maximum there."], "structure": {"cell": {"a": 3.82, "b": 11.039, "c": 4.315}, "sites": [["La", "4c", 0, 0.1327, 0.25], ["Ni", "4c", 0, 0.4273, 0.25]], "relaxed_in": "r²SCAN", "starting_structure": "a calculated one from the Materials Project"}, "values": {"mean_charges_e": {"La": 1.13, "Ni": -1.13}, "mean_basin_volumes_Å3": {"La": 24.2, "Ni": 21.3}}, "ground_state": {"method": "r²SCAN", "program": "our DFT code", "energy_above_hull_meV_per_atom": 0, "magnetic_order": "none"}, "run_times": {"this_property": ["Our DFT code, r²SCAN single point with Bader charges (4 atoms, 2,352 k-points): 23 s on 4 vCPUs (AMD EPYC)."]}}